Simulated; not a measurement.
{"formula": "C20H20MnN2O8", "space_group": "P-1", "property": "band gap", "method": {"name": "HSE06, without phonons or spin–orbit coupling", "program": "dft", "known_error": "In our tests on eight chalcogenides of divalent manganese, HSE06 missed the measured gap by 0.3 eV on average, and was about 1 eV too narrow in the one oxide."}, "notes": ["The least direct gap is taken within one spin.", "Coordinates of k are in the reciprocal axes of the conventional cell.", "The remaining notes are on the crystal's structure and ground state.", "r²SCAN+rVV10 can choose the wrong magnetic order, or give one to a crystal that really has none."], "caution": "The crystal's structure or ground state is in some doubt; see the notes after the results.", "structure": {"cell": {"a": 5.614, "b": 8.001, "c": 10.763, "alpha": 105.32, "beta": 96.96, "gamma": 98.8}, "sites": [["N", "2i", 0.0079, 0.2003, 0.1924], ["H", "2i", 0.1299, 0.7722, 0.3898], ["H", "2i", 0.1298, 0.9862, 0.6017], ["H", "2i", 0.2391, 0.5599, 0.2543], ["H", "2i", 0.265, 0.2445, 0.9419], ["H", "2i", 0.3107, 0.727, 0.8738], ["H", "2i", 0.3255, 0.5141, 0.6672], ["H", "2i", 0.3266, 0.1478, 0.2776], ["H", "2i", 0.3378, 0.3519, 0.4937], ["H", "2i", 0.3884, 0.5445, 0.117], ["H", "2i", 0.47, 0.1273, 0.9318], ["Mn", "1a", 0, 0, 0], ["C", "2i", 0.0026, 0.4382, 0.4359], ["C", "2i", 0.1302, 0.7159, 0.13], ["C", "2i", 0.1697, 0.706, 0.79], ["C", "2i", 0.1784, 0.5872, 0.6718], ["C", "2i", 0.1851, 0.2255, 0.2945], ["C", "2i", 0.1895, 0.3413, 0.4161], ["C", "2i", 0.2937, 0.8699, 0.4373], ["C", "2i", 0.292, 0.9909, 0.5565], ["C", "2i", 0.3229, 0.6354, 0.1945], ["C", "2i", 0.4957, 0.122, 0.6195], ["O", "2i", 0.0859, 0.3633, 0.8921], ["O", "2i", 0.209, 0.8574, 0.102], ["O", "2i", 0.3394, 0.1595, 0.9804], ["O", "2i", 0.4675, 0.2385, 0.7325]], "relaxed_in": "r²SCAN+rVV10", "starting_structure": "a measured one from the Crystallography Open Database"}, "values": {"band_gap_eV": 2.31, "gap_type": "between opposite spins", "valence_top_at": "zone-boundary point k = (0.5, 0, −0.5)", "conduction_bottom_at": "zone-boundary point k = (0.5, −0.5, 0)", "least_direct_gap_eV": 2.36, "least_direct_gap_at": "zone-boundary point k = (0.5, −0.5, 0.5)"}, "ground_state": {"method": "r²SCAN+rVV10", "program": "dft", "energy_above_hull_meV_per_atom": 194, "band_gap_eV": 0.73, "magnetic_order": "ferromagnetic", "kind_of_order_is_decided_in_this_method": false}, "notes_on_the_results": {"notes": ["The valence top is in the majority spin, and the conduction bottom in the other.", "The remaining notes are on the crystal's structure and ground state.", "Its volume ends 6% smaller than in the measured structure from which it began. The calculation leaves out thermal and zero-point expansion.", "The magnetic order is undecided, since the lowest states are too close to rank with confidence.", "The gap depends on the order: in r²SCAN+rVV10 and on the same k-points, another state, with opposed spins and no net moment, has a gap that is 0.07 eV wider."]}, "run_times": {"this_property": ["HSE06 single point with band energies (51 atoms, 20 k-points, bands at 8 k-points, spin-polarised): 1.9 min on 16 vCPUs (AMD EPYC)."]}}